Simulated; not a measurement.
{"formula": "NdHo3S6", "space_group": "P2_1/m", "property": "elastic stiffness", "method": {"name": "r²SCAN, from the stresses under strains of about 1% with the atoms relaxed, at 0 K", "program": "our DFT code", "known_error": "In our tests of r²SCAN on semiconductors and insulators without moments, the bulk modulus was typically 6% from the measured one (167 crystals), and the shear modulus 4%, mostly too high (57)."}, "notes": ["The constants are the independent ones, in Voigt's notation, with x along a and y in the plane of a and b.", "The first three moduli are a polycrystal's, as Hill's means of Reuss's and Voigt's bounds, and they give the sound speeds and the Debye temperature. The hydrostatic bulk modulus is a single crystal's, in the limit of zero pressure. The minimum conductivity is Cahill's estimate of what vibrations alone would carry in the same solid fully disordered, at high temperature, and isn't the crystal's.", "An elastically stable crystal can still have unstable vibrations.", "With 4f held in the core, any softening from those electrons' order or their response to a strain is left out. In our tests on 19 such crystals of trivalent lanthanides, eight of them elements, the bulk modulus was typically 4% from the measured one.", "The remaining notes are on the crystal's structure and ground state.", "Nd and Ho are calculated as trivalent, with their 4f electrons held in the core, so those moments and levels are left out. Their PAW files are pslibrary's, regenerated with an added f projector that was set by agreement with VASP.", "The gap in r²SCAN is typically 20 to 30% too narrow, by our tests."], "structure": {"cell": {"a": 11.026, "b": 3.967, "c": 11.301, "beta": 108.79}, "sites": [["Nd", "2e", 0.0488, 0.25, 0.1946], ["Ho", "2e", 0.1614, 0.25, 0.5866], ["Ho", "2e", 0.4405, 0.25, 0.3326], ["Ho", "2e", 0.6802, 0.25, 0.0021], ["S", "2e", 0.1178, 0.25, 0.9633], ["S", "2e", 0.3949, 0.25, 0.5589], ["S", "2e", 0.4777, 0.25, 0.1118], ["S", "2e", 0.7354, 0.25, 0.7724], ["S", "2e", 0.8036, 0.25, 0.2513], ["S", "2e", 0.918, 0.25, 0.5938]], "relaxed_in": "r²SCAN", "starting_structure": "a calculated one from the Materials Project"}, "values": {"bulk_modulus_GPa": 78.8, "shear_modulus_GPa": 37.5, "young_modulus_GPa": 97.1, "poisson_ratio": 0.29, "elastically_stable": true, "elastic_constants_GPa": {"C11": 132, "C12": 39.1, "C13": 57.9, "C22": 138, "C23": 52.9, "C33": 143, "C44": 39.8, "C55": 37.9, "C66": 26.5, "C15": 0.1, "C25": -1.0, "C35": -9.5, "C46": 0.0}, "density_g_per_cm3": 5.9, "hydrostatic_bulk_modulus_GPa": 78.5, "bulk_modulus_bounds_GPa": [78.5, 79.2], "shear_modulus_bounds_GPa": [36.6, 38.4], "universal_anisotropy_index": 0.25, "bulk_over_shear_modulus": 2.1, "young_moduli_along_x_y_z_GPa": [105, 116, 105], "linear_compressibilities_along_x_y_z_per_TPa": [4.71, 4.58, 3.46], "longitudinal_sound_speed_km_per_s": 4.67, "transverse_sound_speed_km_per_s": 2.52, "mean_sound_speed_km_per_s": 2.81, "debye_temperature_K": 293, "minimum_lattice_thermal_conductivity_W_per_m_K": 0.66}, "ground_state": {"method": "r²SCAN", "program": "our DFT code", "energy_above_hull_meV_per_atom": 0, "magnetic_order_without_4f_moments": "none"}, "run_times": {"this_property": ["Our DFT code, r²SCAN relaxation in a fixed cell for the elastic constants, 9 runs (20 atoms, 48 k-points): from 16 s (3 steps) to 46 s (5 steps) on 16 vCPUs (AMD EPYC), summing to 4.3 min."]}}